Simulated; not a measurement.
{"formula": "Bi2(CO3)3", "space_group": "I2_13", "property": "Seebeck coefficient against doping and temperature", "of": {"carriers": "holes"}, "method": {"name": "Boltzmann equation at a constant relaxation time, on r²SCAN's bands with spin–orbit coupling", "program": "The DFT code and BoltzTraP2 26.3.1", "known_error": "In our only tests with gaps over 1 eV in r²SCAN, on three oxides and TiCoSb, whose gaps reach 2.2 eV, it fell short of all 14 measured coefficients, typically by a third."}, "notes": ["BoltzTraP2 interpolated the bands from 53 k-points that symmetry leaves distinct, and misses further points near the edges by about 2 meV.", "Each mass is that of one parabolic band with as many holes and the same conductivity or Seebeck coefficient.", "While one sign of carrier conducts, the coefficient depends on how the relaxation time changes with energy, and not on its length. The second set of values has scattering in proportion to the density of states, which in doped crystals missed measurements by more, nearly always falling short, and sometimes had the wrong sign.", "Doping only moves the Fermi level in the static crystal's bands, which is crude at 10²¹ per cm³. Phonon drag and polarons are left out, and whether the crystal can be so doped or so heated isn't calculated.", "The remaining notes are on the crystal's structure and ground state.", "With spin–orbit coupling a gap in r²SCAN is usually too narrow, so it needn't be nearer the real one than the gap without."], "caution": "Some of these results are doubtful; see the notes after them.", "structure": {"cell": {"a": 9.42}, "sites": [["Bi", "8a", 0.0311, 0.0311, 0.0311], ["C", "12b", 0.3332, 0, 0.25], ["O", "12b", 0.4684, 0, 0.25], ["O", "24c", 0.0006, 0.1307, 0.2668]], "relaxed_in": "r²SCAN", "starting_structure": "a guess, made by putting other elements into another crystal's structure, and relaxing or resizing it with learned potentials"}, "values": {"net_doping_per_cm3": [1e+18, 1e+19, 1e+20, 1e+21], "seebeck_coefficient_microvolt_per_K": {"300 K": [633, 437, 254, 106], "600 K": [738, 540, 344, 155], "900 K": [776, 578, 380, 184]}, "seebeck_coefficient_with_scattering_by_density_of_states_microvolt_per_K": {"300 K": [530, 334, 154, 73], "600 K": [668, 471, 280, 136], "900 K": [740, 541, 346, 170]}, "conductivity_over_relaxation_time_1e18_per_ohm_m_s": {"300 K": [0.013, 0.13, 1.3, 12], "600 K": [0.012, 0.12, 1.1, 11], "900 K": [0.011, 0.11, 1.1, 10]}, "fermi_level_below_the_valence_band_top_eV": {"300 K": [-0.12, -0.06, 0.01, 0.11], "600 K": [-0.3, -0.18, -0.06, 0.09], "900 K": [-0.51, -0.33, -0.15, 0.05]}, "conductivity_mass_in_electron_masses": {"300 K": [2.2, 2.2, 2.2, 2.4], "600 K": [2.4, 2.4, 2.4, 2.6], "900 K": [2.7, 2.7, 2.7, 2.8]}, "seebeck_mass_in_electron_masses": {"300 K": [3.0, 3.0, 3.3, 3.8], "600 K": [3.3, 3.3, 3.3, 3.2], "900 K": [3.0, 3.0, 3.0, 2.8]}, "highest_power_factor_over_relaxation_time_1e10_W_per_m_K2_s": {"300 K": 14, "600 K": 26, "900 K": 34}, "doping_at_that_power_factor_per_cm3": {"300 K": 7e+20, "600 K": 8e+20, "900 K": 1e+21}, "seebeck_coefficient_at_that_power_factor_microvolt_per_K": {"300 K": 134, "600 K": 171, "900 K": 184}, "gap_of_these_bands_eV": 3.5}, "ground_state": {"method": "r²SCAN", "program": "dft", "energy_above_hull_meV_per_atom": 0, "magnetic_order": "none"}, "notes_on_the_results": {"notes": ["The bands have a gap of 3.50 eV, against a gap of 4.38 eV without spin–orbit coupling.", "Within 0.3 eV of their top, the valence bands have maxima at H (one valley) and at Γ (one valley, shared by 2 bands, 0.11 eV lower). Valleys with a barrier of under 15 meV between them count as one.", "The highest power factor is sought among the dopings of 10¹⁷ to 10²¹ per cm³ that give the coefficient the carriers' own sign, and leave the Fermi level within 0.5 eV of the gap. At 900 K it is still rising at one of those limits.", "The remaining notes are on the crystal's structure and ground state.", "Without spin–orbit coupling, a wide gap in r²SCAN of an oxide of Bi is typically within about 10% of the measured edge of absorption."]}, "run_times": {"this_property": ["r²SCAN+SOC single point with band energies, 3 runs (28 atoms, 3×3×3 k-mesh): from 14 s (bands at 11 k-points) to 58 s (bands at 64 k-points) on 16 vCPUs, summing to 91 s.", "BoltzTraP2, band interpolation and Boltzmann transport (28 atoms, 30 bands, 53 irreducible k-points): 6 s on 4 vCPUs (AMD EPYC).", "BoltzTraP2, band interpolation and search for valleys (28 atoms, 30 bands, 53 irreducible k-points): 3 s on 4 vCPUs (AMD EPYC).", "Together these used 25 vCPU-minutes."]}}